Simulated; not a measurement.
{"formula": "LiInS2", "space_group": "Pna2_1", "property": "relaxed structure and ground state", "method": {"name": "r²SCAN+rVV10", "program": "dft", "in_general": "The crystal is relaxed with density functional theory in a plane-wave PAW code, using r²SCAN+rVV10, with spin. That is r²SCAN, a meta-GGA functional, with the nonlocal rVV10 term for dispersion forces. DFT starts from a learned potential's guess (PET-MAD or PET-OMat) where that lies near the starting structure, and from the starting structure too where the guess goes far. A few collinear magnetic orders are tried wherever a moment survives, and the relaxation keeps the starting symmetry unless such an order lowers it. All this is at 0 K, for perfectly ordered crystals, without zero-point energy, spin–orbit coupling or a Hubbard U."}, "structure": {"cell": {"a": 6.902, "b": 8.048, "c": 6.491}, "sites": [["Li", "4a", 0.0851, 0.1239, 0], ["In", "4a", 0.0819, 0.6257, 0.0023], ["S", "4a", 0.0817, 0.6288, 0.3835], ["S", "4a", 0.0819, 0.1221, 0.3739]], "relaxed_in": "r²SCAN+rVV10", "starting_structure": "a measured one from the Crystallography Open Database", "before_relaxation": {"space_group": "Pna2_1", "cell": {"a": 6.887, "b": 8.05, "c": 6.474}, "sites": [["Li", "4a", 0.0912, 0.1121, 0], ["In", "4a", 0.0805, 0.6256, 0.0119], ["S", "4a", 0.0802, 0.6296, 0.3923], ["S", "4a", 0.0842, 0.1263, 0.3862]]}}, "values": {"volume_Å3_per_atom": 22.54, "density_g_per_cm3": 3.42, "formation_energy_eV_per_atom": -1.124, "cohesive_energy_eV_per_atom": 3.73, "band_gap_eV": 2.75, "least_direct_gap_eV": 2.75, "magnetic_order": "none"}, "measured": ["Measured at an unlisted temperature: a = 6.887 Å, b = 8.050 Å and c = 6.474 Å (Doklady Akademii Nauk SSSR 280, 398, 1985; COD 1508502). The relaxed volume is 0.5% larger. In the measured cell, the relaxed fractional coordinates put every atom within 0.12 Å of its measured place."], "notes_on_the_results": {"notes": ["Relaxed LiInS₂: space group Pna2_1, 16 atoms in the primitive cell, 22.54 Å³ per atom, 3.42 g/cm³", "Neighbours: Li has 4 S (2 at 2.42 and 2 at 2.43 Å) [LiS₄ tetrahedron]. In has 4 S (1 at 2.46 and 3 at 2.47 Å) [InS₄ tetrahedron]. S1 has 2 Li at 2.42 Å and 2 In at 2.46 and 2.47 Å. S2 has 2 Li at 2.43 Å and 2 In at 2.47 Å. The shortest Li–In distance is 3.96 Å, Li–Li 3.99 Å and In–In 3.99 Å.", "Formation energy: −1.124 eV per atom, from bcc Li (space group Im-3m), fcc In (space group Fm-3m) and orthorhombic S₈ (space group Fddd).", "Magnetism: no moments survive from a start with parallel spins.", "Band gap (r²SCAN+rVV10): 2.75 eV, direct, at Γ."]}, "run_times": {"this_calculation": ["r²SCAN+rVV10 single point (16 atoms, 36 k-points, spin-polarised): 41 s on 4 vCPUs (Intel Xeon).", "r²SCAN+rVV10 single point (16 atoms, 120 k-points): 5 s on 16 vCPUs (AMD EPYC).", "r²SCAN+rVV10 relaxation (16 atoms, 36 k-points, 5 steps): 6 s on 16 vCPUs (AMD EPYC).", "r²SCAN+rVV10 single point with band energies (16 atoms, 36 k-points, bands at 66 k-points): 11 s on 16 vCPUs (AMD EPYC).", "r²SCAN+rVV10 single point with band energies (16 atoms, 36 k-points, bands at 4 k-points): 20 s on 4 vCPUs (Intel Xeon).", "Together these used 9.9 vCPU-minutes."]}}